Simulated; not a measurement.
{"formula": "MgGeTe2", "space_group": "R-3m", "property": "point defect", "of": {"defect": "Ge on Te's site"}, "method": {"name": "HSE06 supercell at one k-point, with the atoms held where r²SCAN+rVV10 left them after a search in PBEsol, and corrected for its size", "program": "VASP 6.6.1, with our DFT code for the band gap and the permittivities, and pydefect 0.10.1 for the correction"}, "notes": ["Only the nearest neighbours are listed, so longer bonds may be left out."], "caution": "Some of these results are doubtful; see the notes after them.", "values": {"host_band_gap_eV": 0.63, "stable_charges": [0, -1, -2], "further_charges_may_be_stable": true, "transition_levels": [{"charges": "0/-1", "above_valence_band_eV": null, "below_conduction_band_eV": null}, {"charges": "-1/-2", "above_valence_band_eV": null, "below_conduction_band_eV": null}]}, "structure": {"cell": {"a": 4.226, "c": 20.531}, "sites": [["Mg", "3a", 0, 0, 0], ["Ge", "3b", 0, 0, 0.5], ["Te", "6c", 0, 0, 0.2508]], "relaxed_in": "r²SCAN+rVV10", "starting_structure": "a calculated one from the Alexandria database"}, "ground_state": {"method": "r²SCAN+rVV10", "program": "our DFT code", "energy_above_hull_meV_per_atom": 80, "magnetic_order": "none"}, "notes_on_the_results": {"notes": ["Charges from 0 to −2 were calculated, in a supercell of 48 atoms whose images lie 11.1 Å apart. There, at one mean-value k-point, away from Γ, VASP relaxed eight defect structures with PBEsol, and then, with r²SCAN+rVV10, the best at each charge that the defect held. A relaxation stops, often at its first step in the second functional, once it is predicted to gain under 4 meV more in the first or 8 meV in the second, and that gain is counted. One that runs out of steps may have up to 50 meV left. The size correction (after Kumagai and Oba) uses a static permittivity of 61 to over 200 by axis.", "VASP then ran HSE06 on two of the defect's structures and on the perfect cell, with the atoms held. Those are the states that were stable in r²SCAN or might become so, and the hybrid hasn't tested any other charge. The valence-band top is the perfect cell's highest level, moved by r²SCAN's step from its k-point to the true top, and the gap of 0.6 eV is HSE06's by our DFT code. These values leave out spin–orbit coupling, which narrows the ground state's gap by 0.07 eV.", "A carrier is widely spread in the hybrid. In so small a cell its exchange with itself and the size correction then make its level too deep, so that isn't settled. In our tests such acceptors came out 0.15 to 0.35 eV deeper than measured.", "As the Fermi level rises through the gap, the defect's charge goes from 0 to −1, then −2. (0/−1) isn't settled: at a charge of 0, a further hole may well be held like the one before it, but this method can't show by how much. (−1/−2) isn't settled, and came out 0.03 eV above the valence-band top and 0.60 eV below the conduction-band bottom. It isn't known whether the defect can turn positive.", "Counting from the valence-band top, the study from r²SCAN+rVV10's energies, in the same gap, has (0/−1) not settled; (−1/−2) not settled. Not all of that study's levels are settled.", "At a charge of −2, it has 3 Ge at 2.53 to 2.56 Å and 3 Mg at 2.80 Å, where Te had 3 Mg at 2.97 Å and 3 Ge at 2.99 Å. At a charge of −1, with one unpaired electron and 44% of the atoms' spin on three Ge and two Te, it has 3 Ge at 2.60 Å and 3 Mg at 2.80 to 2.86 Å, where Te had 3 Mg at 2.97 Å and 3 Ge at 2.99 Å.", "At a charge of −1 a carrier has a wide orbital, which in so small a cell gains up to 0.10 eV too much by exchange with itself, so it may be bound that much less.", "Not every starting structure settled in the search for a distortion that traps a hole at a charge of −2, so a lower state at a charge of −1 may have been missed.", "The remaining notes are on the crystal's structure and ground state.", "In r²SCAN+rVV10, a gap as narrow as this crystal's is often half the real one, or less."], "on_the_method": {"known_error": "This sort of defect wasn't checked systematically, but donors' levels deeper than 0.1 eV were 0.3 eV from measured ones on average, and anion vacancies' 0.5 eV."}}, "run_times": {"this_property": ["Our DFT code, r²SCAN single point, 2 runs (4 atoms): 5 s (108 k-points) and 5 s (392 k-points) on 4 vCPUs (AMD EPYC).", "Our DFT code, r²SCAN single point with band energies, 5 runs (4 atoms): from 5 s (242 k-points, bands at 19 k-points) to 9 s (242 k-points, bands at 150 k-points) on 4 vCPUs, summing to 33 s.", "Our DFT code, HSE06 single point with band energies (4 atoms, 196 k-points, bands at 7 k-points): 70 s on 16 vCPUs (Intel Xeon).", "Our DFT code, r²SCAN DFPT Γ-point phonons, permittivity and Born charges with their ground state (4 atoms, 196 k-points, 784-point k-mesh for the density and further k-points of its own for the field's response): 92 s on 4 vCPUs (Intel Xeon).", "Our DFT code, r²SCAN DFPT Γ-point phonons with their ground state (4 atoms, 500 k-points): 17 s on 16 vCPUs (Intel Xeon).", "pydefect, finite-size charge corrections, 8 runs: 2 to 3 s each on 4 vCPUs (AMD EPYC), summing to 20 s.", "Its runs, timed or not, include those on the perfect crystal, and the semilocal search for the defect's structures."]}}